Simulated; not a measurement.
{"formula": "Ba3YFe2O9", "space_group": "P3m1", "property": "dielectric response", "method": {"name": "r²SCAN+U (U = 2.5 eV on Fe) finite displacements for the vibrations and the Born charges, by forces and Berry phases, and HSE06 perturbation theory for the electronic permittivity, at 0 K, in its magnetic order", "program": "dft", "known_error": "In our tests of this method on magnetic insulators in which HSE06 gave a value, most of them with a U, the electronic permittivity was typically 5% from the measured one (12 crystals, whose mean errors reached 10%), and the static one typically 7% (15, many measured at room temperature, whose mean errors reached 21%)."}, "notes": ["Perturbation theory here doesn't take r²SCAN with spin, so the electronic permittivity is HSE06's, on the same structure.", "The indices and the reflectance, at normal incidence, hold well below the gap and above the vibrations, and the polarisability is by Clausius and Mossotti's relation. A single permittivity is a mean over directions, and the single index and the reflectance follow from the mean electronic permittivity. The principal indices are listed lowest first, and the birefringence is their spread.", "Tensors have x along a and y in the plane of a and b, and a Born tensor is that of the atom at its site's listed position, with a row for each direction of the field. An element's sites are numbered in the structure's order.", "The listed frequencies are harmonic, at Γ and transverse, with each degenerate set given once. Stability away from Γ wasn't calculated.", "The static permittivity is for a cell that keeps its shape, so it leaves out any part from a piezoelectric strain.", "The remaining notes are on the crystal's structure and ground state.", "In our tests on oxides, the gap in r²SCAN with a U missed measured ones by 0.5 eV on average, and was about as often too wide as too narrow.", "r²SCAN+U can choose the wrong magnetic order, or give one to a crystal that really has none."], "caution": "Some of these results are doubtful; see the notes after them.", "values": {"static_permittivity": 26.6, "electronic_permittivity": 5.63, "ionic_permittivity": 21.0, "refractive_index": 2.37, "principal_refractive_indices": [2.313, 2.313, 2.486], "birefringence": 0.173, "reflectance_below_the_gap": 0.166, "electronic_polarisability_Å3_per_formula_unit": 30.5, "static_permittivity_tensor": [[22.1, 0, 0], [0, 22.1, 0], [0, 0, 35.7]], "electronic_permittivity_tensor": [[5.35, 0, 0], [0, 5.35, 0], [0, 0, 6.18]], "born_charges_e": [{"site": "Ba1", "mean": 2.79, "tensor": [[2.76, 0, 0], [0, 2.76, 0], [0, 0, 2.86]]}, {"site": "Ba2", "mean": 2.57, "tensor": [[3.03, 0, 0], [0, 3.03, 0], [0, 0, 1.67]]}, {"site": "Ba3", "mean": 3.11, "tensor": [[3.02, 0, 0], [0, 3.02, 0], [0, 0, 3.29]]}, {"site": "Ba4", "mean": 2.9, "tensor": [[3.11, 0, 0], [0, 3.11, 0], [0, 0, 2.48]]}, {"site": "Ba5", "mean": 3.31, "tensor": [[2.96, 0, 0], [0, 2.96, 0], [0, 0, 4.01]]}, {"site": "Ba6", "mean": 2.6, "tensor": [[3.12, 0, 0], [0, 3.12, 0], [0, 0, 1.58]]}, {"site": "Y1", "mean": 6.31, "tensor": [[5.62, 0, 0], [0, 5.62, 0], [0, 0, 7.69]]}, {"site": "Y2", "mean": 3.58, "tensor": [[4.33, 0, 0], [0, 4.33, 0], [0, 0, 2.09]]}, {"site": "Fe1", "mean": 3.8, "tensor": [[2.48, 0, 0], [0, 2.48, 0], [0, 0, 6.44]]}, {"site": "Fe2", "mean": 3.16, "tensor": [[2.56, 0, 0], [0, 2.56, 0], [0, 0, 4.37]]}, {"site": "Fe3", "mean": 4.77, "tensor": [[3.69, 0, 0], [0, 3.69, 0], [0, 0, 6.92]]}, {"site": "Fe4", "mean": 3.6, "tensor": [[2.93, 0, 0], [0, 2.93, 0], [0, 0, 4.94]]}, {"site": "O1", "mean": -2.74, "tensor": [[-2.87, 0.85, -1.15], [0.85, -1.88, 0.66], [-2.1, 1.21, -3.46]]}, {"site": "O2", "mean": -1.16, "tensor": [[-1.6, 0.13, 0.22], [0.13, -1.45, -0.13], [-0.63, 0.36, -0.43]]}, {"site": "O3", "mean": -2.37, "tensor": [[-2.42, 0.83, 0.93], [0.83, -1.46, -0.54], [0.67, -0.38, -3.24]]}, {"site": "O4", "mean": -2.55, "tensor": [[-2.46, 0.58, -0.12], [0.58, -1.8, 0.07], [-0.24, 0.14, -3.38]]}, {"site": "O5", "mean": -3.08, "tensor": [[-3.26, 0.95, -1.31], [0.95, -2.16, 0.76], [-1.92, 1.11, -3.82]]}, {"site": "O6", "mean": -2.27, "tensor": [[-2.77, 0.44, 0.81], [0.44, -2.26, -0.47], [-0.15, 0.09, -1.77]]}], "infrared_active_frequencies_cm-1": [54, 61, 66, 72, 81, 82, 98, 99, 100, 109, 110, 123, 127, 130, 142, 174, 176, 182, 198, 202, 223, 237, 271, 282, 297, 307, 309, 316, 332, 335, 336, 392, 396, 410, 413, 419, 429, 433, 443, 455, 469, 521, 526, 553, 560, 572, 579, 587, 605, 656, 738, 771], "permittivity_that_each_adds": [0.3, 1.62, 0.0, 1.21, 0.32, 0.45, 0.32, 0.01, 1.29, 0.12, 0.75, 1.15, 0.67, 3.72, 0.08, 0.05, 0.0, 0.0, 0.09, 0.02, 2.19, 2.19, 0.09, 0.13, 0.09, 0.04, 1.03, 0.05, 0.01, 0.38, 0.0, 0.02, 0.06, 0.14, 0.02, 0.05, 0.04, 0.0, 0.11, 0.69, 0.07, 0.03, 0.46, 0.07, 0.08, 0.5, 0.02, 0.07, 0.01, 0.22, 0.0, 0.0], "other_optical_frequencies_cm-1": [50, 135, 149, 195, 250, 259], "highest_polar_longitudinal_frequency_cm-1": 772}, "structure": {"cell": {"a": 5.823, "c": 14.363}, "sites": [["Ba", "1a", 0, 0, 0], ["Ba", "1a", 0, 0, 0.4993], ["Ba", "1b", "1/3", "2/3", 0.1521], ["Ba", "1b", "1/3", "2/3", 0.8541], ["Ba", "1c", "2/3", "1/3", 0.3392], ["Ba", "1c", "2/3", "1/3", 0.6631], ["Y", "1a", 0, 0, 0.2484], ["Y", "1a", 0, 0, 0.7503], ["Fe", "1b", "1/3", "2/3", 0.4088], ["Fe", "1b", "1/3", "2/3", 0.5896], ["Fe", "1c", "2/3", "1/3", 0.0915], ["Fe", "1c", "2/3", "1/3", 0.9061], ["O", "3d", 0.1799, 0.8201, 0.3427], ["O", "3d", 0.1803, 0.8197, 0.6552], ["O", "3d", 0.4757, 0.5243, 0.4979], ["O", "3d", 0.52, 0.48, 0.0117], ["O", "3d", 0.8195, 0.1805, 0.1662], ["O", "3d", 0.8279, 0.1721, 0.8368]], "relaxed_in": "r²SCAN+U (U = 2.5 eV on Fe)", "starting_structure": "a guess, made by putting other elements into another crystal's structure, and relaxing or resizing it with learned potentials"}, "ground_state": {"method": "r²SCAN+U", "program": "dft", "energy_above_hull_meV_per_atom": 8, "magnetic_order": "ferrimagnetic", "kind_of_order_is_decided_in_this_method": false}, "notes_on_the_results": {"notes": ["For one entry of the Born tensor of the site Y2, r²SCAN+U gives 2.09 e and HSE06 gives 4.88 e. So large a difference is rare in our runs, and either calculation's Born charges may be far off, as may any figure that rests on them.", "Of the 21.0 that the ions add to the mean permittivity, 3.72 comes from the vibration at 130 cm⁻¹ (kinetic energy 49% Ba, 31% O and 13% Fe), 2.19 from that at 223 cm⁻¹ (65% Y and 27% O) and 2.19 from that at 237 cm⁻¹ (65% Y and 27% O). The lowest vibration that adds 0.1 or more is at 54 cm⁻¹ (55% Ba, 19% O and 16% Y), and adds 0.30. The polar vibrations' mean frequency, weighted by what each adds and taken over inverse squares, is 115 cm⁻¹.", "The lowest optical vibration's kinetic energy is 100% O, and the highest one's 94% O.", "Where the gap without exact exchange is narrow or closed, as it is here, HSE06's electronic permittivity can be far off.", "For comparison, the crystal was relaxed again and calculated wholly in PBEsol, with a U of 3.5 eV on Fe. Its volume there is 2.4% smaller. Its gap on the k-mesh is then 0.40 eV. That gives a mean electronic permittivity of 10.38 and a static one of 35.9, with the lowest vibration at 16i cm⁻¹. That relaxation, and any run in PBEsol with phonons or Berry phases, count in this record's times, but not in its values.", "The remaining notes are on the crystal's structure and ground state.", "The crystal's relaxation began in space group P6_3/mmc with 30 atoms in the primitive cell, and didn't keep that symmetry.", "Another structure of this formula, one built by analogy with a form of Ba₃YRu₂O₉, in space group Cmc2_1, lies 6 meV per atom below the crystal.", "The magnetic order is undecided, since the states that were compared may fill their orbitals differently.", "Against the structure on which the magnetic orders were first compared, the lowest one's relaxation shifts atoms by up to 0.15 Å."]}, "run_times": {"this_property": ["r²SCAN+U finite-difference Γ-point phonons with their ground state (30 atoms, 144 k-points, spin-polarised): 30 min on 16 vCPUs (AMD EPYC).", "r²SCAN+U single point with Berry-phase polarisation, 49 runs (30 atoms, 147 k-points, spin-polarised): 27 s to 3.1 min each on 16 vCPUs, summing to 59 min.", "HSE06 single point (30 atoms, 36 k-points, spin-polarised): 2.3 min on 16 vCPUs (AMD EPYC).", "HSE06 DFPT permittivity and Born charges with their ground state (30 atoms, 36 k-points, further k-points of its own for the field's response, spin-polarised): 18 min on 32 vCPUs (AMD EPYC).", "PBEsol+U single point, 6 runs (30 atoms, 36 k-points, spin-polarised): 27 to 63 s each on 4 vCPUs (AMD EPYC), summing to 5.1 min.", "PBEsol+U single point, 2 runs (30 atoms, spin-polarised): 27 s (144 k-points) and 33 s (192 k-points) on 16 vCPUs (AMD EPYC).", "PBEsol+U search for the lowest filling of the orbitals (30 atoms, 9 k-points, spin-polarised, light settings): 31 s on 4 vCPUs (AMD EPYC).", "PBEsol+U relaxation (30 atoms, 50 k-points, spin-polarised, 11 steps): 47 s on 16 vCPUs (AMD EPYC).", "PBEsol+U single point with band energies, 2 runs (30 atoms, 144 k-points, spin-polarised): 34 s (bands at 27 k-points) and 53 s (bands at 59 k-points) on 16 vCPUs (AMD EPYC).", "PBEsol+U DFPT Γ-point phonons, permittivity and Born charges with their ground state (30 atoms, 144 k-points, further k-points of its own for the field's response, spin-polarised): 14 min on 16 vCPUs (AMD EPYC).", "Together these used 39 vCPU-hours."]}}